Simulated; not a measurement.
{"material": "amorphous Al₅₈Mg₂₁Ti₂₁ oxide", "nominal_atomic_percent": {"Al": 23.2, "Mg": 8.4, "O": 60.0, "Ti": 8.4}, "how_its_cells_were_made": "The learned potential PET-MAD-S 1.6 cooled 6 melts of about 102 atoms (starting temperature 3200 to 3600 K) at 71 to 79 K/ps, with its pressure corrected to DFT's, to 45% of their starting temperature, and then to 300 K in a few ps. VASP, in r²SCAN+rVV10 without spin, then relaxed each glass's atoms and volume at 0 K. Springs kept the hot anions from pairing. So fast a quench leaves more disorder than a real glass has, and the composition may really crystallise or unmix.", "cell": "Number 6 of 6. One cell's values scatter about the glass's.", "atoms_in_the_cell": {"Al": 24, "Mg": 8, "O": 60, "Ti": 8}, "structure": {"method": "A learned potential's quench, last relaxed in r²SCAN+rVV10 by our DFT code.", "cubic_cell_side_angstrom": 10.442, "positions_angstrom": {"Al": [[9.03, 6.94, 7.37], [5.03, 5.33, 2.4], [2.6, 9.01, 0.17], [6.31, 7.51, 8.59], [0.58, 8.49, 8.1], [7.94, 9.66, 6.68], [10.15, 4.23, 6.46], [9.48, 0.99, 2.79], [3.87, 0.74, 3.45], [2.94, 0.88, 6.27], [6.82, 7.42, 1.5], [5.05, 9.31, 5.73], [7.39, 9.57, 9.94], [4.04, 8.19, 2.94], [4.67, 1.02, 0.41], [0.03, 0.82, 6.72], [4.5, 6.31, 5.29], [9.03, 6.76, 3.55], [1.53, 3.1, 8.17], [7.06, 2.14, 9.98], [1.68, 1.3, 1.5], [1.57, 7.07, 2.52], [9.76, 8.77, 1.55], [6.63, 2.03, 2.53]], "Mg": [[8.1, 4.53, 1.49], [4.83, 3.29, 4.86], [0.42, 6.11, 10.15], [6.78, 4.49, 7.54], [3.38, 8.27, 7.68], [8.15, 2.08, 5.07], [1.29, 9.6, 4.1], [6.68, 9.6, 3.44]], "O": [[5.74, 5.05, 5.43], [2.84, 1.95, 7.66], [0.22, 7.15, 3.9], [2.35, 0.3, 2.82], [8.36, 7.86, 2.31], [5.1, 1.21, 2.27], [9.74, 2.36, 3.87], [5.51, 2.89, 6.79], [7.78, 6.62, 4.74], [1.56, 2.87, 2.48], [4.88, 7.67, 6.28], [9.02, 4.96, 3.22], [4.6, 6.58, 3.55], [4.5, 9.61, 4.05], [0.08, 4.44, 8.28], [3.93, 10.01, 6.84], [9.06, 9.6, 0.16], [3.98, 9.99, 10.39], [8.76, 0.75, 6.34], [7.38, 6.4, 7.74], [2.89, 4.28, 8.27], [4.19, 3.92, 2.97], [8.35, 3.98, 6.03], [5.2, 4.67, 8.75], [6.56, 0.48, 0.19], [1.36, 0.29, 5.7], [1.57, 7.98, 6.66], [6.74, 3.1, 3.96], [9.65, 4.61, 0.39], [8.72, 1.53, 9.51], [9.26, 8.55, 6.71], [2.03, 8.21, 9.15], [5.69, 8.48, 2.2], [7.21, 2.89, 1.16], [3.11, 2.19, 0.75], [4.58, 7.17, 8.89], [0.81, 4.34, 5.03], [3.79, 1.66, 4.92], [1.3, 10.23, 0.45], [0.26, 10.28, 8.23], [10.24, 1.49, 1.32], [7.72, 3.62, 9.02], [10.13, 6.02, 6.33], [10.12, 9.8, 2.96], [2.11, 5.04, 0.04], [7.01, 9.23, 8.2], [6.73, 9.66, 5.42], [0.38, 7.44, 1.23], [4.35, 5.21, 0.81], [1.63, 5.28, 2.59], [6.69, 5.74, 2.03], [0.71, 2.3, 9.54], [0.33, 2.55, 6.87], [2.42, 7.92, 3.95], [2.94, 7.89, 1.54], [2.91, 5.77, 5.7], [7.74, 0.78, 3.12], [6.93, 7.84, 10.26], [9.99, 7.24, 8.81], [5.28, 2.18, 9.58]], "Ti": [[7.43, 4.88, 4.68], [1.36, 6.65, 5.45], [2.77, 4.03, 1.51], [4.41, 3.0, 8.16], [10.29, 0.63, 9.96], [0.36, 3.93, 3.4], [3.79, 5.54, 9.49], [9.51, 3.45, 9.47]]}}, "density": {"method": "The volume that VASP's r²SCAN+rVV10 gave after the learned potential's quench.", "known_error": "It was 4% from the measured density (root mean square) in 45 oxide glasses and dense films.", "g_per_cm3": 3.19}, "thermal_conductivity": {"method": "Calculated by the harmonic theory of Allen and Feldman, in r²SCAN+rVV10 without spin, by our plane-wave PAW DFT code. That relaxed the cell's atoms again at its volume, to 0.003 eV/Å, and found its force constants by perturbation theory, at 500 eV and Γ. They were interpolated to 4×4×4 wavevectors, with the long-ranged forces of the Born charges. A mode's diffusivity sums its couplings to the others by the heat flux, and we gave that sum's delta function a Gaussian's standard deviation of 1.4 meV, which is four spacings of the lower half of the modes. The modes have Bose–Einstein statistics, and the structure is frozen at every temperature. Anharmonicity, the long free paths of sound waves, any electrons' heat and a film's interfaces are left out.", "known_error": "It usually reads low, and it failed its check on films. For about 55 bulk oxide glasses at room temperature, it gave a median 0.8 of the measured value, and 0.65 to 1.1 for eight in ten. About a quarter of those were measured as diffusivities, which we multiplied by our own heat capacities. For 19 oxide and nitride films the median was 0.8 too, but that range was 0.5 to 1.6, and it predicted the changes between one laboratory's films no better than assuming none. In–Zn and In–Ga–Zn oxides read 0.45 to 0.75, and no oxide of Hf or Zr could be checked. Other temperatures are nearly unchecked, and the cold values can be much lower still, as Si₃N₄'s was at 100 K.", "at_300_k_w_per_m_k": 1.38, "along_x_y_and_z_at_300_k_w_per_m_k": [1.59, 1.29, 1.24], "by_temperature_w_per_m_k": {"100 K": 0.577, "150 K": 0.881, "200 K": 1.1, "250 K": 1.26, "300 K": 1.38, "400 K": 1.52, "500 K": 1.6, "600 K": 1.65}}, "dielectric_response": {"method": "Perturbation theory in r²SCAN+rVV10 by our DFT code, on a shifted 2×2×2 mesh, with the ions' part from the harmonic modes at Γ. One soft mode can dominate that part in a cell.", "known_error": "These weren't themselves checked against measurements. In 356 oxide cells both constants were a median 2% above those of a method in VASP, whose static constant erred by about 25% against measured oxides. That one was 1.6 to 1.8 times too high for five of nine films with much La or Zr, and only 0.4 to 0.6 of the four highest measured constants, those of Nb₂O₅, SrTa₂O₆, LaLuO₃ and a bismuth borate.", "electronic_dielectric_constant": 3.23, "static_dielectric_constant": 10.8, "mean_born_charges_e": {"Al": 2.8, "Mg": 2.12, "O": -1.94, "Ti": 4.04}}, "run_times": ["r²SCAN+rVV10 relaxation, perturbation theory with a field and Allen–Feldman sums in our DFT code (100 atoms): 415 s on 16 vCPUs (AMD EPYC)."]}